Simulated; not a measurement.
{"formula": "VAu", "space_group": "C2/m", "property": "magnetic ground state among collinear orders", "method": {"name": "r²SCAN", "program": "dft", "known_error": "On metals of V to Ni other than oxides and halides in our tests, it told rightly whether a magnet has a net moment or is an antiferromagnet in 82 of 96, made strong magnets' net moments 14% too large on average, and gave moments to 13 of 22 that have no magnetic order. Its competing phases and elements may have used any of our builds. Put on one zero, their energies agreed within 0.13 meV per atom in nine of ten, but about one magnetic run in fifty ended in another state."}, "notes": ["The moments are spins alone, and a site's is that within a sphere whose radius is about 0.4 of its atom's shortest bond.", "The values with spin–orbit coupling rest on a further run, with no atom moved and the spins started along c. All the others leave it out.", "Plain r²SCAN's moments in the antiferromagnetic metals that we tested were about right where the measured ones are large, but 1 to 2 μB too high where those are about 2 μB or less. Plain r²SCAN also gives moments, small or large, to many metals that have no magnetic order."], "caution": "Some of these results are doubtful; see the notes after them.", "structure": {"cell": {"a": 3.969, "b": 3.977, "c": 8.051, "beta": 92.6}, "sites": [["V", "4i", 0.2057, 0, 0.1154], ["Au", "4i", 0.2649, 0, 0.6421]], "relaxed_in": "r²SCAN", "starting_structure": "a calculated one from the Alexandria database"}, "values": {"magnetic_order": "antiferromagnetic", "kind_of_order_is_decided_in_this_method": true, "net_moment_μB_per_formula_unit": 0.0, "site_moments_μB": {"V": [1.34, -1.34]}, "with_spin_orbit": {"sizes_of_spin_moments_μB": {"V": 1.32}}, "without_it_on_the_same_k_points": {"sizes_of_spin_moments_μB": {"V": 1.33}}, "list_of_orders": [{"order": "the ground state's order (spins opposed in half of the V–V pairs at 2.57 Å, all at 2.81 Å and half at 6.49 Å)", "energy_meV_per_magnetic_atom": -60}, {"order": "spins opposed in all of the V–V pairs at 2.57 Å, half at 2.81 Å and none at 6.49 Å", "energy_meV_per_magnetic_atom": -46}, {"order": "spins opposed in all of the V–V pairs at 2.57 Å, none at 2.81 Å and all at 6.49 Å (0.7 μB on V)", "energy_meV_per_magnetic_atom": -2.9}, {"order": "spins opposed in none of the V–V pairs at 2.57 Å, half at 2.81 Å and none at 6.49 Å (0.5 μB on V)", "energy_meV_per_magnetic_atom": -2.5}, {"order": "parallel spins (0.4 μB on V)", "energy_meV_per_magnetic_atom": 0}]}, "ground_state": {"method": "r²SCAN", "program": "dft", "energy_above_hull_meV_per_atom": 107}, "notes_on_the_results": {"notes": ["By their coarse meshes of k-points, the list's energies can be several meV off.", "The crystal's relaxation began in space group P2_1/m with 4 atoms in the primitive cell, and didn't keep that symmetry.", "Another structure of this formula, one built by analogy with a form of TaAu, in space group P4/mmm, lies 71 meV per atom below the crystal.", "Spins are parallel out to 2.42 Å, and opposed in all of the V–V pairs at 2.75 Å and in all at 2.81 Å. The spins form alternating (010) layers, 2.0 Å apart.", "This is the lowest state found from 18 collinear starts. The list's distances and energies, per V, are from rougher runs with fewer k-points, on one structure from earlier in the search, far from the final one. With the two compared states relaxed and with the full k-points, this state lies 33 meV per V below parallel spins. The list leaves out further states, from −0.1 up.", "Parallel spins gain 8.7 meV per V by a distortion that changes the crystal's symmetry, to which an opposed order led, and the comparison allows for that."]}}